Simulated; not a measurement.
{"formula": "Rb3NaPa3Se8", "space_group": "R-3m", "property": "orbital make-up of the electronic states", "method": {"name": "r²SCAN+rVV10, with Löwdin's projections of the states", "program": "our DFT code", "known_error": "In our tests on 61 crystals, our DFT code and VASP agreed within 0.05 eV on a centre and 1 point on a share nine times in ten, but another choice of orbitals often changes a share by 10 to 60% of itself, and typically moves a centre by 0.1 eV, or by 0.3 for an early metal's d and 0.7 for a metal's p."}, "notes": ["Our DFT code projects the states on free atoms' orbitals, made orthogonal by Löwdin's method, and our own script averages over energy, so counts and shares are approximate.", "A shell's centre is the mean energy of the middle 80% of its filled states, over all its element's atoms, and its marks are the means around their 10% and 90% points. Its count includes its share of the bonds, so a formally empty shell has one too.", "Energies are from the valence-band top, and states are counted down to −12 eV, or −17 for Rb 4p, Pa 6d and Se 4p. A shell may have gaps between its marks, so its centre is a mean and needn't be a level. Weight in a distant band can pull a mark far out, and the centre too.", "In reality the 5f states of Pa are much changed by spin–orbit coupling and by correlation, which are left out, so their figures are only a rough guide.", "The shares of the highest filled and the lowest empty state are means over any states that are degenerate with them. Those within 0.3 eV can differ, since a flatter band nearby can outweigh that state.", "The rest of the states lies in shells that aren't named, such as most elements' outer s, or in no orbital, as between the atoms. Most metals' empty p shells aren't projected on, so their neighbours' counts and shares take in part of that weight.", "The d shell of Pa is wide enough to take in part of the neighbours' states, so its weight in the filled states can be too high.", "These states are calculated without spin–orbit coupling, which would split Rb 4p and Se 4p.", "The remaining notes are on the crystal's structure and ground state.", "Few compounds of Pa have been made, so a missing competing phase is likelier than usual.", "A partly filled 5f shell has several states in r²SCAN, and a calculation can end in one that is up to 0.1 eV per atom above the lowest, with another gap and another ranking of the magnetic orders.", "r²SCAN puts the filled 5f levels of protactinium too high and the empty ones too low, so the real gap may be much wider than r²SCAN's.", "The ground state's two gaps alone don't show whether spin–orbit coupling has inverted the bands.", "With spin–orbit coupling a gap in r²SCAN+rVV10 is usually too narrow, unless the bands are inverted, so it needn't be nearer the real one than the gap without.", "r²SCAN+rVV10 can choose the wrong magnetic order, or give one to a crystal that really has none."], "caution": "The crystal's structure or ground state is in some doubt; see the notes after the results.", "structure": {"cell": {"a": 8.512, "c": 23.672}, "sites": [["Rb", "9d", 0.5, 0, 0.5], ["Na", "3a", 0, 0, 0], ["Pa", "9e", 0.5, 0, 0], ["Se", "6c", 0, 0, 0.2657], ["Se", "18h", 0.1572, 0.8428, 0.6014]], "relaxed_in": "r²SCAN+rVV10", "starting_structure": "a calculated one from the Alexandria database"}, "values": {"filled_shells": {"Rb 4p": {"electrons_per_atom": 6.0, "centre_eV": -12.06, "lower_mark_eV": -12.5, "upper_mark_eV": -11.9}, "Pa 6d": {"electrons_per_atom": 2.4, "centre_eV": null, "lower_mark_eV": null, "upper_mark_eV": -2.5}, "Pa 5f": {"electrons_per_atom": 1.8, "centre_eV": -1.04, "lower_mark_eV": -2.9, "upper_mark_eV": 0.0}, "Se 4p": {"electrons_per_atom": 4.6, "centre_eV": -2.93, "lower_mark_eV": -4.2, "upper_mark_eV": -1.8}}, "shares_within_0.3_eV_of_the_valence_band_top_percent": {"Pa 5f": 97, "Pa 6d": 1, "Se 4p": 1, "the rest": 1}, "shares_within_0.3_eV_of_the_conduction_band_bottom_percent": {"Pa 5f": 74, "Pa 6d": 17, "Se 4p": 4, "the rest": 4}, "shares_of_the_highest_filled_state_percent": {"Pa 5f": 99}, "shares_of_the_lowest_empty_state_percent": {"Pa 5f": 84, "Pa 6d": 13, "Se 4p": 2, "the rest": 2}, "other_spins_edge_below_the_valence_band_top_eV": 1.43, "other_spins_edge_above_the_conduction_band_bottom_eV": 0.33, "top_and_bottom_have_opposite_spins": false}, "ground_state": {"method": "r²SCAN+rVV10", "program": "our DFT code", "energy_above_hull_meV_per_atom": 48, "magnetic_order": "ferromagnetic", "kind_of_order_is_decided_in_this_method": false}, "notes_on_the_results": {"notes": ["Part of Pa 6d lies far down, among the s bands, which pull its lower mark down to −13.0 eV, and can pull its centre too, which comes out at −4.67 eV, so neither is given as a value.", "The highest energy at which Rb 4p holds most of the states is −11.70 eV, and the next band begins 6.85 eV above that.", "The remaining notes are on the crystal's structure and ground state.", "The ground state's moments on protactinium are the spins alone, without the orbital moments that spin–orbit coupling brings. The real moments on protactinium, and their order, may be quite different, or they may vanish.", "The magnetic order is undecided, since the lowest states are too close to rank with confidence."]}, "run_times": {"this_property": ["Our DFT code, r²SCAN+rVV10 single point with density of states (15 atoms, 4×4×4 k-mesh, 8×8×8 k-mesh for the density of states, spin-polarised): 4.2 min on 16 vCPUs (Intel Xeon)."]}}